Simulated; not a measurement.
{"film": "amorphous In–Ga–Zn oxide (In:Ga:Zn = 1:3:6)", "defect": "two H in an oxygen vacancy", "method": "Plane-wave PAW DFT in VASP 6.6.1, with the potentials In_d, Ga_d_GW, Zn, O and H, at 450 eV, in a periodic amorphous cell of about 72 metal atoms, made self-consistent at the one k-point (¼, ¼, ¼). Each run begins with a rough one in PBEsol, which in a charged cell gives a BRMIX warning, as it starts from neutral atoms. Every run is a single point at a structure that r²SCAN relaxed in our DFT code, in a cell that a learned potential had quenched. A defect's structure is a minimum from a search about one site. It needn't be the lowest there, nor its charge the stable one. The cell has one defect for about 100 O, and a uniform background cancels any charge. Its O are matched to the perfect film's by the least movement, which also names any vacant site, and a distance from the defect is from the nearest of that site and its H. r²SCAN and LAK are meta-GGAs, and HSE06 is a screened hybrid. A hyperfine coupling, as ESR or ENDOR sees it, is between the cell's one unpaired electron and a nucleus, with the atoms at rest, scalar relativity and no spin–orbit coupling. It has an isotropic (Fermi contact) part and a dipolar one, and its principal values include both. The core's polarisation is included for O, and left out for the metals. The nuclear g-factors are 5.586 for ¹H, −0.758 for ¹⁷O, 1.231 for ¹¹⁵In, 1.344 for ⁶⁹Ga and 0.350 for ⁶⁷Zn, from PySCF's table. An atom's spin is that within its own sphere, so the atoms' spins add up to less than one, and H's small sphere holds only about 37% of a neutral H atom's. The spread is the share of the atoms over which the spin lies, by the participation ratio of their spins' sizes. The pattern's standard deviation is that in field of all the ESR lines together, resolved splittings included, from the couplings of all the cell's In, Ga and H, taken as those isotopes, over all directions, at a g of 2 and in a much greater field. It isn't one line's width, and where one nucleus gives most of it, ESR may see separate lines. In, Ga and Zn count as bonded to O within 2.65, 2.35 and 2.5 Å, and to H within 2.45, 2.2 and 2.25, and H to O within 1.3.", "film's_making": "The film is modelled by 8 cubic, periodic and stoichiometric cells of 154 atoms, with no surface and no hydrogen of their own. A learned potential cooled each from a melt, at 10 K/ps from 1,900 to 700 K, at no pressure. r²SCAN relaxed the cells to zero pressure, though a cube keeps a shear stress of about 1 GPa, and aged them: it put a vacancy (neutral, and +2) or a proton at each O, or a hydride beside each metal atom, relaxed, undid that and relaxed again, and kept any form that was over 0.04 eV lower with no O–O or metal–metal bond. A wider search can still find lower ones. A sputtered or ALD film isn't made so, and its structure may differ.", "known_errors": "Such a form is almost never the stable one, and many sites have none. Of about 2,100, 99% lay over the mean of the two neighbouring charges in HSE06, and a neutral H atom by 1.7 to 3.2 eV. In eight small radicals in r²SCAN, each element's largest principal values were on average within 3% of those of PySCF with all electrons. In another, whose spin lies in a p orbital of O, r²SCAN's isotropic part there was 50% too large, and HSE06's 4%. At a Zn with spin in its d shell, the core's term that is left out can exceed the isotropic coupling. In six defects' cells in r²SCAN, four k-points moved the largest isotropic coupling by at most 3%, though in three the gap closed, so a larger cell, which wasn't tried, might not hold the electron so. LAK's and HSE06's values are at r²SCAN's structure, and would differ at their own. No second code has repeated a film.", "lab_check": "Against the largest principal values at ten nuclei, of interstitial Zn in ZnSe, H in CaF₂, muonium in MgO and the radicals ZnH, GaO and InO, HSE06's median miss was 5%, with eight within 30%, which passes our bars of 15% and three quarters. r²SCAN's was 5%, and LAK's 6%. But the only Ga and In among them, in GaO and InO, were 46 and 68% too small in HSE06, 30 and 44% in r²SCAN, and 10 and 12% in LAK. We found no measured coupling of a vacancy, or in a film.", "series": "Hyperfine couplings: pairs of H in oxygen vacancies in amorphous In–Ga–Zn oxide (In:Ga:Zn = 1:3:6)", "cell": {"name": "cell 7, site 91", "atoms_with_no_defect": "In7 Ga21 Zn42 O84", "side_Å": 12.59, "film's_density_g/cm³": 5.44}, "charge": "+1", "hydrogen_is": "two H on metals", "metals_about_the_vacant_site_in_the_perfect_film": "Zn4", "about_this_form": ["This form is a minimum in r²SCAN, but not in HSE06. Relaxing it in HSE06 in our DFT code led to another structure, with a move of 1.4 Å and a formation energy about 2.2 eV lower, whose highest electron lies in the conduction band. All values here, HSE06's included, are at r²SCAN's structure."], "electrons": "one fewer than O²⁻, OH⁻, H⁻ and H₂ need, as with a neutral H atom or a hole on O", "energy_over_the_mean_of_the_two_neighbouring_charges'_forms_in_HSE06_in_dft,_which_is_positive_if_this_form_is_never_the_stable_one_eV": 2.48, "spin's_spread": {"r²SCAN": 0.062, "LAK": 0.061, "HSE06": 0.042}, "atom_with_the_most_spin_in_its_sphere": {"r²SCAN": "O 122", "LAK": "O 122", "HSE06": "O 122"}, "nuclei,_which_are_any_H_and_the_atoms_with_the_most_spin_or_contact_density": [{"nucleus": "¹H of atom 154", "neighbours_(and_how_many_O_each_metal_has)": "Zn at 1.72 Å (3 O), Zn at 1.76 Å (3 O); nearest O at 2.48 and 2.79 Å", "spin_in_s,_p_and_d": {"r²SCAN": "0.081 0.000 0.000", "LAK": "0.077 0.000 0.000", "HSE06": "0.102 0.000 0.000"}, "isotropic_coupling_MHz": {"HSE06": 385}, "principal_values_MHz": {"HSE06": [383, 384, 386]}}, {"nucleus": "¹H of atom 153", "neighbours_(and_how_many_O_each_metal_has)": "Zn at 1.64 Å (3 O), Zn at 1.68 Å (3 O); nearest O at 2.85 and 2.92 Å", "spin_in_s,_p_and_d": {"r²SCAN": "0.001 0.000 0.000", "LAK": "0.001 0.000 0.000", "HSE06": "0.001 0.000 0.000"}, "isotropic_coupling_MHz": {"HSE06": 5.4}, "principal_values_MHz": {"HSE06": [4.1, 4.5, 7.4]}}, {"nucleus": "¹⁷O of atom 122", "neighbours_(and_how_many_O_each_metal_has)": "Zn at 1.90 Å (4 O), Zn at 1.92 Å (4 O), Zn at 1.92 Å (3 O), Zn at 2.08 Å (3 O)", "from_the_defect_Å": 2.48, "in_the_perfect_film": "Zn at 1.89 Å (4 O), Zn at 1.90 Å (4 O), Zn at 2.05 Å (4 O), Zn at 2.05 Å (4 O)", "moved_from_there_Å": 0.4, "spin_in_s,_p_and_d": {"r²SCAN": "0.003 0.184 0.000", "LAK": "0.004 0.189 0.000", "HSE06": "0.004 0.252 0.000"}, "isotropic_coupling_MHz": {"HSE06": -8}, "principal_values_MHz": {"HSE06": [40, 40, -105]}}, {"nucleus": "¹⁷O of atom 96", "neighbours_(and_how_many_O_each_metal_has)": "Zn at 1.93 Å (4 O), In at 2.14 Å (6 O), In at 2.15 Å (5 O)", "from_the_defect_Å": 5.01, "in_the_perfect_film": "Zn at 1.95 Å (4 O), In at 2.11 Å (6 O), In at 2.13 Å (5 O)", "moved_from_there_Å": 0.07, "spin_in_s,_p_and_d": {"r²SCAN": "0.003 0.140 0.000", "LAK": "0.003 0.145 0.000", "HSE06": "0.003 0.163 0.000"}, "isotropic_coupling_MHz": {"HSE06": -12.9}, "principal_values_MHz": {"HSE06": [17.2, 17.7, -73.6]}}, {"nucleus": "⁶⁷Zn of atom 55", "neighbours": "O at 1.90, 1.92, 1.93 and 1.94 Å; nearest metal Zn at 2.89 Å", "from_the_defect_Å": 4.36, "in_the_perfect_film": "O at 1.95, 1.96, 2.01 and 2.05 Å; nearest metal Zn at 2.77 Å", "moved_from_there_Å": 0.3, "spin_in_s,_p_and_d": {"r²SCAN": "-0.011 0.008 0.092", "LAK": "-0.011 0.007 0.097", "HSE06": "-0.016 0.009 0.084"}, "isotropic_coupling_MHz": {"HSE06": -71.9}, "principal_values_MHz": {"HSE06": [-57.6, -68.2, -89.8]}}, {"nucleus": "⁶⁷Zn of atom 48", "neighbours": "O at 1.88, 1.90 and 2.08 Å; H at 1.76 Å; nearest metal Zn at 2.69 Å", "from_the_defect_Å": 1.76, "in_the_perfect_film": "O at 1.92, 1.93, 2.05 and 2.11 Å; nearest metal Zn at 2.82 Å", "moved_from_there_Å": 0.37, "spin_in_s,_p_and_d": {"r²SCAN": "-0.005 0.006 0.033", "LAK": "-0.005 0.005 0.034", "HSE06": "-0.007 0.007 0.031"}, "isotropic_coupling_MHz": {"HSE06": -30.4}, "principal_values_MHz": {"HSE06": [-21.5, -31.1, -38.7]}}, {"nucleus": "⁶⁷Zn of atom 45", "neighbours": "O at 1.88, 1.92 and 2.03 Å; H at 1.72 Å; nearest metal Zn at 2.69 Å", "from_the_defect_Å": 1.72, "in_the_perfect_film": "O at 1.87, 1.90, 2.06 and 2.14 Å; nearest metal Zn at 2.80 Å", "moved_from_there_Å": 0.91, "spin_in_s,_p_and_d": {"r²SCAN": "-0.005 0.005 0.031", "LAK": "-0.005 0.004 0.031", "HSE06": "-0.006 0.006 0.029"}, "isotropic_coupling_MHz": {"HSE06": -28.4}, "principal_values_MHz": {"HSE06": [-19.0, -30.1, -36.0]}}, {"nucleus": "¹¹⁵In of atom 1", "neighbours": "O at 2.06, 2.08, 2.14, 2.23, 2.30 and 2.32 Å; nearest metal Zn at 3.01 Å", "from_the_defect_Å": 4.32, "in_the_perfect_film": "O at 2.07, 2.10, 2.11, 2.24, 2.30 and 2.36 Å; nearest metal Zn at 2.97 Å", "moved_from_there_Å": 0.1, "spin_in_s,_p_and_d": {"r²SCAN": "-0.003 -0.001 0.003", "LAK": "-0.003 -0.001 0.003", "HSE06": "-0.004 -0.001 0.003"}, "isotropic_coupling_MHz": {"HSE06": -98}, "principal_values_MHz": {"HSE06": [-94, -100, -101]}}], "ESR_pattern's_standard_deviation_mT": {"whole": {"r²SCAN": 11.8, "LAK": 11.6, "HSE06": 13.2}, "without_the_nucleus_that_adds_most": {"r²SCAN": 7.6, "LAK": 7.9, "HSE06": 8.6}}, "run_times": ["r²SCAN single point with spin, and hyperfine couplings, in VASP (155 atoms): 1,838 s on 16 vCPUs (AMD EPYC).", "LAK single point with spin, and hyperfine couplings, in VASP (155 atoms): 1,346 s on 16 vCPUs (AMD EPYC).", "HSE06 single point with spin, and hyperfine couplings, in VASP (155 atoms): 2,438 s on 32 vCPUs (AMD EPYC)."]}